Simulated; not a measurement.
{"formula": "YZr3Co8", "space_group": "R3m", "property": "magnetic ground state among collinear orders", "method": {"name": "r²SCAN", "program": "dft", "known_error": "On metals of V to Ni other than oxides and halides in our tests, it told rightly whether a magnet has a net moment or is an antiferromagnet in 82 of 96, made strong magnets' net moments 14% too large on average, and gave moments to 13 of 22 that have no magnetic order. Its competing phases and elements may have used any of our builds. Put on one zero, their energies agreed within 0.13 meV per atom in nine of ten, but about one magnetic run in fifty ended in another state."}, "notes": ["The moments are spins alone, and a site's is that within a sphere whose radius is about 0.4 of its atom's shortest bond.", "A label such as Zr1 counts that element's sites, in the structure's order.", "The polarisation is averaged over about 0.1 eV.", "Moments that are too large can reverse the polarisation's sign, as they do in iron.", "r²SCAN puts the magnetic metals Cr, Fe and Co too low in energy beside many of their compounds, so one that has been made can seem unstable, most of all where that element is among its competing phases.", "In our tests r²SCAN made most magnetic metals' net moments too large, a few by over half. A weak moment can be several times too large, and even a large one may not be real."], "caution": "Some of these results are doubtful; see the notes after them.", "structure": {"cell": {"a": 4.944, "c": 24.258}, "sites": [["Y", "3a", 0, 0, 0], ["Zr", "3a", 0, 0, 0.1258], ["Zr", "3a", 0, 0, 0.5004], ["Zr", "3a", 0, 0, 0.6242], ["Co", "3a", 0, 0, 0.3126], ["Co", "3a", 0, 0, 0.8127], ["Co", "9b", 0.1658, 0.8342, 0.3976], ["Co", "9b", 0.1678, 0.8322, 0.8945]], "relaxed_in": "r²SCAN", "starting_structure": "a calculated one from the Alexandria database"}, "values": {"magnetic_order": "ferromagnetic", "kind_of_order_is_decided_in_this_method": true, "net_moment_μB_per_formula_unit": 7.52, "magnetisation_T": 0.51, "site_moments_μB": {"Y": -0.25, "Zr1": -0.42, "Zr2": -0.37, "Zr3": -0.42, "Co1": 1.35, "Co2": 1.37, "Co3": 1.37, "Co4": 1.36}, "spin_polarisation_at_fermi_level_percent": 6, "list_of_orders": [{"order": "parallel spins", "energy_meV_per_magnetic_atom": 0}, {"order": "spins opposed in none of the Co2–Co3 pairs at 2.45 Å, all of the Co2–Co4 pairs at 2.45 Å, none of the Co1–Co4 pairs at 2.50 Å and none of the Co1–Co3 pairs at 2.50 Å", "energy_meV_per_magnetic_atom": 32}, {"order": "spins opposed in none of the Co2–Co3 pairs at 2.45 Å, none of the Co2–Co4 pairs at 2.45 Å, all of the Co1–Co4 pairs at 2.50 Å and none of the Co1–Co3 pairs at 2.50 Å", "energy_meV_per_magnetic_atom": 32}, {"order": "spins opposed in all of the Co2–Co3 pairs at 2.45 Å, none of the Co2–Co4 pairs at 2.45 Å, none of the Co1–Co4 pairs at 2.50 Å and none of the Co1–Co3 pairs at 2.50 Å", "energy_meV_per_magnetic_atom": 33}]}, "ground_state": {"method": "r²SCAN", "program": "dft", "energy_above_hull_meV_per_atom": 55}, "notes_on_the_results": {"notes": ["By their coarse meshes of k-points, the list's energies can be several meV off.", "The opposed moments on Y and Zr are too small to count in the order's name, and over 0.5 μB they would make it ferrimagnetic.", "This is the lowest state found from 20 collinear starts. The list's distances and energies, per Co, are from rougher runs with fewer k-points, on the structure relaxed from parallel spins. With the two compared states relaxed and with the full k-points, the best other state of short period (spins opposed in none of the Co2–Co3 pairs at 2.45 Å, all of Co2–Co4 at 2.45 Å, all of Co1–Co4 at 2.50 Å and none of Co1–Co3 at 2.50 Å) lies 40 meV per Co higher. An order that turns over less often, as with two layers up and two down, or unevenly, as with one spin in four, lies closer to parallel spins, at +27 meV per Co with the full k-points, but isn't counted as the best other state. At least one more order whose period is longer than the shortest in its direction lies closer too, and isn't counted either. The list leaves out further states, from +37 up."]}}